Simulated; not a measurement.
{"formula": "Ni3Rh2Cu", "space_group": "Fddd", "property": "orbital make-up of the electronic states", "method": {"name": "r²SCAN, with Löwdin's projections of the states", "program": "our DFT code", "known_error": "In our tests on 61 crystals, our DFT code and VASP agreed within 0.05 eV on a centre and 1 point on a share nine times in ten, but another choice of orbitals often changes a share by 10 to 60% of itself, and typically moves a centre by 0.1 eV, or by 0.3 for an early metal's d and 0.7 for a metal's p."}, "notes": ["Our DFT code projects the states on free atoms' orbitals, made orthogonal by Löwdin's method, and our own script averages over energy, so counts and shares are approximate.", "A shell's centre is the mean energy of the middle 80% of its filled states, over all its element's atoms, and its marks are the means around their 10% and 90% points. Its count includes its share of the bonds, so a formally empty shell has one too.", "Energies are from the Fermi level, and states are counted down to −12 eV. A shell may have gaps between its marks, so its centre is a mean and needn't be a level. Weight in a distant band can pull a mark far out, and the centre too.", "Densities of states are of both spins, and are converged to about 5%, except beside narrow peaks and in dips. Those at the Fermi level are averaged over about 0.1 eV, so beside a steep edge they take in its tail.", "The rest of the states lies in shells that aren't named, such as most elements' outer s, or in no orbital, as between the atoms. Most metals' empty p shells aren't projected on, so their neighbours' counts and shares take in part of that weight.", "The remaining notes are on the crystal's structure and ground state.", "r²SCAN can give a metal moments that are too large, or that the real one lacks, and can choose the wrong order."], "caution": "The crystal's structure or ground state is in some doubt; see the notes after the results.", "values": {"filled_shells": {"Ni 3d": {"electrons_per_atom": 8.8, "centre_eV": -2.13, "lower_mark_eV": -4.3, "upper_mark_eV": -0.6}, "Rh 4d": {"electrons_per_atom": 8.4, "centre_eV": -3.01, "lower_mark_eV": -5.2, "upper_mark_eV": -0.6}, "Cu 3d": {"electrons_per_atom": 9.7, "centre_eV": -2.94, "lower_mark_eV": -4.5, "upper_mark_eV": -1.3}}, "states_at_the_fermi_level_per_eV_per_atom": 0.88, "mean_states_per_eV_per_atom_in_ranges_from_the_fermi_level": {"−1.5 to 0 eV": 1.69, "−0.3 to 0 eV": 1.07, "0 to 0.3 eV": 0.94, "0 to 1.5 eV": 0.68}, "shares_at_the_fermi_level_percent": {"Ni 3d": 55, "Rh 4d": 33, "Cu 3d": 5, "the rest": 7}, "states_at_the_fermi_level_per_eV_per_atom_of_its_element": {"Ni 3d": 0.96, "Rh 4d": 0.87, "Cu 3d": 0.26}}, "structure": {"origin_choice": 2, "cell": {"a": 5.155, "b": 7.263, "c": 15.325}, "sites": [["Ni", "8a", 0.125, 0.125, 0.125], ["Ni", "16g", 0.125, 0.125, 0.4589], ["Rh", "16g", 0.125, 0.125, 0.2928], ["Cu", "8b", 0.125, 0.125, 0.625]], "relaxed_in": "r²SCAN", "starting_structure": "a calculated one from the Alexandria database"}, "ground_state": {"method": "r²SCAN", "program": "our DFT code", "energy_above_hull_meV_per_atom": 40, "magnetic_order": "ferromagnetic"}, "notes_on_the_results": {"notes": ["Within 1.5 eV of the Fermi level the density of states, per eV and atom and averaged over about 0.1 eV, is highest (2.13) at the lower end of that range. Within 1.5 eV of the Fermi level it is lowest (0.30) at the upper end of that range.", "The remaining notes are on the crystal's structure and ground state.", "The ground state leaves out spin–orbit coupling, which is strong on Rh, and can change or remove the moments, and with them the order and any gap."]}, "run_times": {"this_property": ["Our DFT code, r²SCAN single point with density of states (12 atoms, 9×9×9 k-mesh, 16×16×16 k-mesh for the density of states, spin-polarised): 2.6 min on 16 vCPUs (AMD EPYC)."]}}